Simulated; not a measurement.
{"material": "amorphous Ta₀.₈Y₀.₂O₂.₃ on 4H-SiC", "family": "amorphous insulators on GaN and silicon carbide", "design": {"channel": "4H-SiC", "host": "Ta", "guest": "Y", "share": 0.2, "nitrogen": 0}, "what": "one cell of amorphous Ta₀.₈Y₀.₂O₂.₃", "formula": "Ta24Y6O69", "method": "Quenched from the melt with the learned potential PET-MAD, which also gave the vibrations, and relaxed with its cell in r²SCAN (our DFT code). The gap with vibrations is from one snapshot, so its difference from the gap at rest is noisy. A gap is at Γ. It passes over one filled level for every 20 anions, and up to as many empty ones that are spread over fewer than ten atoms. The optical permittivity is from r²SCAN in VASP.", "check_against_measurements": {"summary": "Barriers for holes were compared with 18 photoemission values from three groups, mostly of simple oxides on GaN. A change of insulator within one group's values was 0.63 eV off, against 1.03 eV for predicting no change, but among the metal oxides alone it was hardly better than predicting no change. Barriers for electrons failed the same check (1.6 eV off, no better than no change), and oxynitrides, the interface's own dipole and the other properties are unchecked.", "properties": {"barrier for holes": {"bar": "missed, with an error in a change of 0.63 eV, where 0.5 was allowed and predicting no change gives 1.03", "least_change_taken_as_resolved": "0.65 eV"}}, "failed": {"barrier for electrons": "an error in a change of 1.63 eV, against a bar of 0.50 and 1.60 for predicting no change"}}, "known_limit": "Against 12 measured cases on GaN and SiC, ten of this method's conduction edges were within about 0.8 eV, as often high as low. MgO's was about 3 eV too low, and that of an oxide of Al and Ti 1.5 eV too high. So a change in the barrier for electrons between insulators was no better than predicting none.", "caveats": ["By our own rule, a cell is partly crystallised if its cations' strongest Bragg peak is over half a perfect crystal's. Glassy ones have 0.15 to 0.4 of it, and some lie between.", "The hybrid's gaps of these glasses can miss those of real films by about 2 eV either way. Silica's is 9.9 eV against a measured 8.9 (Afanas'ev and Stesmans, 2000), and MgO's barriers on GaN are 2.3 eV for holes and 0.1 for electrons, against a measured 1.2 and 2.8 (Supardan and colleagues, 2019)."], "quench_ps": 14.1, "partly_crystallised": false, "density_g_cm3": 7.351, "optical_permittivity_zz": 4.215, "gap_ev": {"r2scan": 4.0, "hse06": 5.084, "dielectric_dependent_pbe0": 5.732, "dielectric_dependent_pbe0_with_vibrations": 5.415}, "cations": {"Ta": {"anions_around": 5.875, "median_bond_angstrom": 1.976}, "Y": {"anions_around": 7.0, "median_bond_angstrom": 2.301}}, "largest_force_left_ev_angstrom": 0.794, "structure_from_learned_potential": {"lattice_angstrom": [[11.312, 0.0, 0.0], [0.0, 11.312, 0.0], [0.0, 0.0, 11.312]], "sites_fractional": [["Ta", 0.4117, 0.0289, 0.2092], ["O", 0.0819, 0.0846, 0.2333], ["O", 0.8159, 0.3801, 0.3477], ["O", 0.097, 0.3948, 0.9217], ["Ta", 0.3352, 0.6933, 0.104], ["Ta", 0.741, 0.9313, 0.6395], ["Y", 0.1538, 0.3625, 0.7377], ["Ta", 0.5727, 0.2287, 0.009], ["O", 0.2768, 0.0411, 0.0838], ["O", 0.3353, 0.8867, 0.7753], ["O", 0.4793, 0.6167, 0.064], ["Ta", 0.3806, 0.2889, 0.3855], ["O", 0.7789, 0.9191, 0.8079], ["O", 0.7503, 0.79, 0.0168], ["O", 0.0194, 0.0138, 0.699], ["Y", 0.6672, 0.4651, 0.4918], ["Ta", 0.6608, 0.8162, 0.8729], ["O", 0.7261, 0.2072, 0.9671], ["Ta", 0.398, 0.1799, 0.7459], ["O", 0.4087, 0.7985, 0.4242], ["O", 0.5202, 0.8866, 0.9204], ["O", 0.4067, 0.8686, 0.1162], ["O", 0.7782, 0.6085, 0.3787], ["O", 0.7807, 0.1015, 0.6423], ["O", 0.7375, 0.977, 0.1623], ["Ta", 0.939, 0.1435, 0.6389], ["O", 0.1591, 0.5771, 0.7585], ["O", 0.5849, 0.4627, 0.7084], ["Y", 0.901, 0.2943, 0.9803], ["Ta", 0.9072, 0.2435, 0.3204], ["Ta", 0.2474, 0.7772, 0.3525], ["O", 0.381, 0.1919, 0.2501], ["O", 0.5204, 0.3321, 0.455], ["O", 0.3774, 0.6658, 0.2657], ["Ta", 0.0795, 0.526, 0.0148], ["Ta", 0.8456, 0.8506, 0.14], ["O", 0.9776, 0.2669, 0.7338], ["Ta", 0.2854, 0.6982, 0.7761], ["O", 0.1965, 0.6327, 0.4152], ["O", 0.2301, 0.5623, 0.0773], ["Ta", 0.1012, 0.0398, 0.0754], ["O", 0.0029, 0.6435, 0.5895], ["O", 0.5083, 0.089, 0.0688], ["O", 0.7433, 0.5156, 0.1244], ["O", 0.18, 0.9674, 0.9123], ["O", 0.6477, 0.9472, 0.4957], ["Ta", 0.5807, 0.4817, 0.1059], ["O", 0.0002, 0.5524, 0.3466], ["O", 0.6314, 0.8019, 0.2991], ["O", 0.9808, 0.9175, 0.0735], ["O", 0.1084, 0.8561, 0.4089], ["O", 0.7919, 0.4803, 0.6345], ["Y", 0.9455, 0.7387, 0.4312], ["O", 0.2845, 0.2, 0.4792], ["O", 0.2209, 0.1541, 0.733], ["Ta", 0.8543, 0.5412, 0.2505], ["Ta", 0.4818, 0.4375, 0.8334], ["O", 0.8573, 0.4476, 0.8724], ["O", 0.5294, 0.254, 0.8341], ["O", 0.562, 0.5353, 0.2691], ["O", 0.3004, 0.9642, 0.318], ["O", 0.9719, 0.464, 0.1218], ["O", 0.0255, 0.6521, 0.9301], ["O", 0.8522, 0.8779, 0.3198], ["O", 0.9913, 0.1579, 0.4833], ["O", 0.1238, 0.8044, 0.746], ["Ta", 0.3575, 0.9358, 0.9559], ["O", 0.634, 0.663, 0.8305], ["Ta", 0.0124, 0.6772, 0.7446], ["Ta", 0.1348, 0.4657, 0.4063], ["O", 0.4559, 0.3781, 0.0026], ["Ta", 0.7074, 0.9761, 0.3331], ["O", 0.5466, 0.0263, 0.3017], ["Ta", 0.1833, 0.9812, 0.7369], ["O", 0.8493, 0.6704, 0.7764], ["O", 0.2896, 0.4225, 0.3477], ["O", 0.3826, 0.5727, 0.8361], ["Y", 0.4425, 0.8919, 0.5921], ["O", 0.6035, 0.3179, 0.1495], ["O", 0.3546, 0.7125, 0.6366], ["Y", 0.1585, 0.0548, 0.415], ["O", 0.5687, 0.6288, 0.4979], ["O", 0.8886, 0.2352, 0.165], ["O", 0.0415, 0.1578, 0.9884], ["O", 0.1286, 0.4209, 0.5589], ["O", 0.2988, 0.7651, 0.9475], ["O", 0.8598, 0.8462, 0.5747], ["O", 0.8992, 0.6956, 0.1932], ["Ta", 0.531, 0.6867, 0.3527], ["O", 0.386, 0.084, 0.8772], ["O", 0.7915, 0.1188, 0.3638], ["Ta", 0.7467, 0.5285, 0.7849], ["O", 0.2014, 0.7729, 0.1922], ["O", 0.6315, 0.4655, 0.9267], ["O", 0.3523, 0.3509, 0.7408], ["O", 0.2423, 0.9646, 0.5829], ["O", 0.4642, 0.0882, 0.6341], ["O", 0.6024, 0.8508, 0.6976], ["O", 0.0573, 0.3273, 0.3389]]}, "structure_after_r2scan": {"lattice_angstrom": [[10.994, -0.207, 0.086], [-0.207, 10.894, -0.161], [0.086, -0.161, 11.286]], "sites_fractional": [["Ta", 0.4311, 0.0378, 0.2185], ["O", 0.0756, 0.0924, 0.2516], ["O", 0.8317, 0.3572, 0.3356], ["O", 0.1009, 0.4247, 0.9338], ["Ta", 0.3122, 0.7103, 0.1052], ["Ta", 0.7733, 0.9193, 0.6507], ["Y", 0.1726, 0.4031, 0.7552], ["Ta", 0.5562, 0.2297, 0.9603], ["O", 0.2853, 0.0538, 0.1002], ["O", 0.3383, 0.9107, 0.7795], ["O", 0.449, 0.611, 0.07], ["Ta", 0.4119, 0.3159, 0.4038], ["O", 0.8022, 0.8786, 0.8132], ["O", 0.7333, 0.747, 0.0031], ["O", 0.0188, 0.057, 0.6925], ["Y", 0.7005, 0.4691, 0.5118], ["Ta", 0.649, 0.7842, 0.8629], ["O", 0.7188, 0.2136, 0.932], ["Ta", 0.4111, 0.2021, 0.7036], ["O", 0.4049, 0.7957, 0.4347], ["O", 0.5382, 0.8974, 0.9159], ["O", 0.4136, 0.8779, 0.1237], ["O", 0.7853, 0.5978, 0.3793], ["O", 0.7821, 0.0942, 0.6619], ["O", 0.7467, 0.94, 0.1477], ["Ta", 0.9251, 0.1976, 0.648], ["O", 0.1197, 0.6042, 0.7424], ["O", 0.6082, 0.488, 0.6955], ["Y", 0.9164, 0.2757, 0.9766], ["Ta", 0.9307, 0.2116, 0.301], ["Ta", 0.2398, 0.8015, 0.3609], ["O", 0.3972, 0.2068, 0.2732], ["O", 0.5647, 0.3317, 0.4611], ["O", 0.341, 0.6661, 0.2695], ["Ta", 0.0196, 0.5498, 0.0092], ["Ta", 0.8579, 0.8148, 0.1084], ["O", 0.996, 0.2788, 0.7755], ["Ta", 0.2601, 0.7145, 0.7837], ["O", 0.1654, 0.6607, 0.4392], ["O", 0.1744, 0.6108, 0.0689], ["Ta", 0.1114, 0.0433, 0.0876], ["O", 0.944, 0.6025, 0.5964], ["O", 0.5037, 0.0852, 0.0607], ["O", 0.7163, 0.52, 0.1443], ["O", 0.1945, 0.9924, 0.9174], ["O", 0.7282, 0.8941, 0.4859], ["Ta", 0.5563, 0.4773, 0.1027], ["O", 0.0052, 0.5486, 0.3346], ["O", 0.6172, 0.7727, 0.2938], ["O", 0.9899, 0.9133, 0.0555], ["O", 0.1005, 0.8857, 0.4206], ["O", 0.8091, 0.3608, 0.66], ["Y", 0.9564, 0.7253, 0.437], ["O", 0.3309, 0.221, 0.5167], ["O", 0.2383, 0.1758, 0.7457], ["Ta", 0.8537, 0.5099, 0.2489], ["Ta", 0.4762, 0.4764, 0.817], ["O", 0.876, 0.46, 0.9067], ["O", 0.544, 0.2867, 0.7888], ["O", 0.5102, 0.5, 0.267], ["O", 0.3115, 0.9816, 0.3354], ["O", 0.9522, 0.4266, 0.1199], ["O", 0.9792, 0.6813, 0.9082], ["O", 0.8663, 0.827, 0.2851], ["O", 0.9922, 0.1854, 0.4953], ["O", 0.1115, 0.8258, 0.7465], ["Ta", 0.378, 0.9666, 0.9565], ["O", 0.5348, 0.6547, 0.8406], ["Ta", 0.9689, 0.6998, 0.7319], ["Ta", 0.136, 0.4696, 0.4194], ["O", 0.438, 0.3843, 0.9643], ["Ta", 0.7245, 0.9357, 0.319], ["O", 0.5693, 0.0174, 0.3086], ["Ta", 0.1752, 0.0021, 0.7426], ["O", 0.7911, 0.6367, 0.7686], ["O", 0.3087, 0.4513, 0.3984], ["O", 0.3168, 0.5563, 0.8356], ["Y", 0.4437, 0.8903, 0.6056], ["O", 0.5724, 0.307, 0.1163], ["O", 0.3488, 0.7118, 0.6513], ["Y", 0.1656, 0.0812, 0.4386], ["O", 0.5583, 0.605, 0.4905], ["O", 0.8836, 0.1932, 0.151], ["O", 0.075, 0.173, 0.0067], ["O", 0.1111, 0.4146, 0.5672], ["O", 0.3055, 0.7855, 0.9481], ["O", 0.9138, 0.827, 0.6157], ["O", 0.9212, 0.6532, 0.1417], ["Ta", 0.5036, 0.6643, 0.3548], ["O", 0.4254, 0.1185, 0.8678], ["O", 0.8213, 0.0824, 0.354], ["Ta", 0.757, 0.4675, 0.7911], ["O", 0.191, 0.811, 0.2017], ["O", 0.6357, 0.463, 0.9211], ["O", 0.3721, 0.3821, 0.6988], ["O", 0.2488, 0.9822, 0.5912], ["O", 0.4966, 0.0861, 0.6233], ["O", 0.6194, 0.8399, 0.6891], ["O", 0.0832, 0.3241, 0.3337]]}, "run_times": ["r²SCAN and HSE06 on the channel's crystal in our DFT code (8 atoms): 8 s on 16 vCPUs (Intel Xeon).", "melt, quench and vibrations of the glass with PET-MAD, 6 runs (99 atoms): 1,159 to 2,492 s each on 4 vCPUs (AMD EPYC, Intel Xeon).", "r²SCAN relaxation of the glass in our DFT code, 6 runs (99 atoms): 208 to 518 s each on 16 vCPUs (AMD EPYC, Intel Xeon).", "levels of the glass in our DFT code, once with HSE06 and twice with dielectric-dependent PBE0, 6 runs (99 atoms): 199 to 825 s each on 16 vCPUs (AMD EPYC, Intel Xeon).", "melt and quench of the insulator on the channel with PET-MAD, 10 runs (279 atoms): 1,349 to 1,879 s each on 16 vCPUs (AMD EPYC).", "r²SCAN relaxation of the stack in our DFT code, 10 runs (375 atoms): 204 to 418 s each on 16 vCPUs (AMD EPYC, Intel Xeon)."]}